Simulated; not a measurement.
{"formula": "Cs2KGa9", "space_group": "I-4m2", "property": "refractive index and optical absorption", "method": {"name": "r²SCAN by independent particles, moved to HSE06's gap, without excitons, local fields, phonons or spin–orbit coupling", "program": "dft", "known_error": "In our tests on 54 crystals with direct gaps over 1.2 eV, it missed the refractive index measured below the gap by 3% on average, while Abbe numbers were about a quarter too high, and absorption near the edge was often only half the measured."}, "notes": ["Coordinates of k are in the reciprocal axes of the conventional cell."], "caution": "The crystal's structure or ground state is in some doubt; see the notes after the results.", "structure": {"cell": {"a": 6.371, "c": 14.931}, "sites": [["Cs", "4e", 0, 0, 0.1234], ["K", "2c", 0, 0.5, 0.25], ["Ga", "2d", 0, 0.5, 0.75], ["Ga", "8i", 0.1919, 0, 0.3593], ["Ga", "8i", 0.2918, 0, 0.5265]], "relaxed_in": "r²SCAN", "starting_structure": "a calculated one, made by putting other elements into a structure from the Materials Project or the Crystallography Open Database and relaxing it with the learned potential PET-OMat"}, "values": {"refractive_index_at_long_wavelengths": 5.0, "electronic_permittivity": 25.0, "refractive_index_at_589_nm": 5.01, "refractive_index_at_589_nm_by_polarisation": {"across c": 4.52, "along c": 5.87}, "birefringence_at_long_wavelengths": 0.772, "birefringence_at_589_nm": 1.345, "abbe_number": null, "onset_of_direct_absorption_at_1_per_μm_eV": 0.77, "onset_above_band_gap_eV": 0.21, "onset_of_direct_absorption_at_10_per_μm_eV": 0.97, "direct_absorption_at_589_nm_per_μm": 60, "efficiency_of_an_ideal_solar_cell_0.5_μm_thick_by_direct_absorption_percent": 15.3}, "ground_state": {"method": "r²SCAN", "program": "dft", "energy_above_hull_meV_per_atom": 0, "magnetic_order": "none"}, "notes_on_the_results": {"notes": ["Every transition is moved up by 0.20 eV, which makes the least direct gap 0.77 eV, as in HSE06. The band gap in HSE06 is 0.57 eV, and without phonons nothing is absorbed between the two.", "The transition across r²SCAN's least direct gap, at a point near k = (0.37, 0.37, 1), is allowed: its Kane energy 2|p|²/m is 2.32 eV, as a mean over polarisations (3.5 across c and 0.00 along c).", "Some polarisation reaches 1 per μm at 0.77 eV, and at 0.90 eV all of them do, a spread of 0.14 eV. By axis, it is first reached at 0.77 eV across c and 0.90 eV along c.", "Up to 8 eV, the mean ε₂, smoothed by 0.1 eV, has peaks of 27 at 1.1 eV and 31 at 2.5 eV.", "Light of 589 nm lies above the direct gap, so the index there is the real part of a complex one, which we haven't tested and which can change fast with the wavelength. The mean index doesn't rise from 656 nm to 486, where it is 5.01 and 4.23, so it has no Abbe number.", "Sunlight (AM1.5G) offers 64.0 mA/cm² above the band gap of 0.57 eV, of which a film 500 nm thick on a mirror, with no reflection at its front, absorbs 55.9 by direct transitions. With only the radiative loss of a perfect absorber with that gap, a film's efficiency would be 15.3%.", "The onsets share the error of HSE06's gap. In our tests on 27 semiconductors to which it gave under 1 eV, HSE06 missed the measured gap by 0.2 eV on average.", "The remaining notes are on the crystal's structure and ground state.", "In r²SCAN, a gap as narrow as this crystal's is often half the real one, or less."]}, "run_times": {"this_property": ["HSE06 single point with band energies (12 atoms, 75 k-points, bands at 12 k-points): 1.7 min on 16 vCPUs (Intel Xeon).", "r²SCAN single point with independent-particle optics (12 atoms, 147 k-points, 128 bands, k·p interpolation between the k-points): 1.8 min on 4 vCPUs (Intel Xeon).", "r²SCAN single point with independent-particle optics (12 atoms, 147 k-points, 1 k-point for the optics, 19 empty bands): 50 s on 4 vCPUs (Intel Xeon).", "Together these used 37 vCPU-minutes."]}}